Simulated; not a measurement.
{"fragment": "SiBr2CH3", "formula": "SiCH3Br2", "face": "Mo(110)", "about": "Part of a network of reactions for the thermal atomic layer deposition of Mo on itself. The slab was cut from the crystal at rev-vdW-DF2's lattice (a = 3.149 Å), and is 6.7 Å thick, with its lowest 50% of atoms held. In rev-vdW-DF2's tests of this slab with Cl, CO and an adatom, a finer k-mesh than the energies' moved an energy of adsorption by up to 0.03 eV (1.5%), a wider cell (where the site was the same) by 0.02 eV (0.8%), and more held layers by 0.02 eV (0.9%), where the percentages are of those energies' mean size. ", "method": "Plane-wave PAW DFT. rev-vdW-DF2 made the structures and vibrations, from starts that learned potentials proposed, and r²SCAN+rVV10, optB88-vdW and RPBE are single points on those structures. optB88-vdW is close kin to rev-vdW-DF2, so their agreement shows little, and RPBE has no dispersion, so it binds large fragments too weakly. A star marks what is adsorbed. Each fragment is alone in its cell on a clean face, where a film that grows is crowded and rough. Energies are electronic, with no zero-point energy unless they say so. The slab is Mo64, with its lowest 32 atoms held, in a cell of 1.12 nm² by 25 Å, with a dipole correction. Its k-mesh is 2×2 shifted for structures and 3×3 for energies, which are extrapolated from a Gaussian smearing of 0.2 eV. Each energy had a search for lower electronic states. rev-vdW-DF2's also tested for a magnet, and the other methods have spin only where it found one. Free molecules and solids were relaxed in rev-vdW-DF2 too, in cells and meshes of their own, and each method has one cutoff for them and the slab. Atoms count as bonded within 1.22 times the sum of their covalent radii plus 0.1 Å, and hollows of different stacking aren't told apart. Wavenumbers are with the slab held still, so by the reduced mass the stretch of a bond to one of its atoms is too low, by up to about half where that atom is much the lighter.", "search": "The learned potential PET-MAD relaxed 112 starts, which were made by docking it at random sites. It then tried 64 changes to the lowest. Another learned potential relaxed 144 more starts. DFT relaxed 5 of the proposed structures.", "known_errors": ["Against 9 binding energies of H, O and small molecules on Ru, Rh and Ir, derived from measurements, the mean absolute error was 0.33 eV (29% of the mean size) in rev-vdW-DF2, 0.49 (43%) in r²SCAN+rVV10, 0.33 (29%) in optB88-vdW and 0.29 (25%) in RPBE. In rev-vdW-DF2, all of them were too strong. RPBE's error is mostly that of NH₃ and two alkanes, which it binds too weakly or not at all. In rev-vdW-DF2, 7 differences between them of over 0.2 eV (0.61 on average) were 25% off, and 100% had the right sign. So rev-vdW-DF2 missed our pass mark (0.2 eV and 25%, with differences under 50% off and 85% right in sign). Trends between faces are barely tested. No measured case had a halogen, a precursor or a large ligand, or was on Mo or a compound.", "A random 75 early fragments were searched again, about three times as hard and from another seed. In rev-vdW-DF2 that found a state over 0.1 eV lower (3% of a mean formation energy) in 6 of them, by at most 0.8 eV. The larger ones among them had had about 50 to 65 starts on PET-MAD, where later ones have 112."], "first_starts_that_became_something_else_on_PET-MAD": {"SiCH3* + 2 Br*": 103, "SiBrCH3* + Br*": 3}, "formation_energy_eV": {"reaction": "CH4(g) + SiH4(g) + 2 HBr(g) → SiBr2CH3* + 3.5 H2(g)", "rev-vdW-DF2": -2.29, "r²SCAN+rVV10": -2.3, "optB88-vdW": -2.37, "RPBE": -0.79, "range": "1.58 eV, 82% of their mean size (0.08 eV without RPBE)", "signs": "agree"}, "in_rev-vdW-DF2": {"bonded": "Br to 3 Mo; Br to 2 Mo", "bonds_to_the_slab_Å": {"Br6–Mo(s)": [2.72, 2.75, 3.01], "Br7–Mo(s)": [2.72, 2.74]}, "own_bonds_Å": {"C1–H2": 1.1, "C1–H3": 1.1, "C1–H4": 1.11, "C1–Si5": 1.9, "Si5–Br6": 2.61, "Si5–Br7": 2.58}, "bader_charge_e": -0.65, "bader_charges_e": {"C1": -0.75, "H2": 0.02, "H3": 0.02, "H4": 0.02, "Si5": 1.14, "Br6": -0.55, "Br7": -0.55}, "work_function_eV": {"clean": 4.84, "with_it": 4.29}, "d_band_centre_of_the_bonded_atoms_when_clean_eV": -0.21, "largest_move_of_a_slab_atom_Å": 0.08, "wavenumbers_cm-1": "32 49 71 77 84 115 122 126 162 174 195 219 618 679 698 1205 1369 1374 2871 2956 2986", "poses_and_their_eV_above_it_on_the_structures_mesh": [["Br to 3 Mo; Br to 2 Mo", 0.0], ["Br to 2 Mo; Br to 3 Mo", 0.0], ["Br to 3 Mo (×2)", 0.17]], "structure_Å": "C1 0.00 0.00 3.90; H2 -0.85 -0.53 4.36; H3 0.92 -0.29 4.44; H4 0.10 -0.35 2.85; Si5 -0.26 1.87 4.06; Br6 -2.14 1.98 2.27; Br7 1.56 2.47 2.34; Mo(s) -1.07 0.93 -0.01; Mo(s) -2.06 3.59 0.04; Mo(s) -3.87 1.01 0.00; Mo(s) 1.68 0.99 0.05; Mo(s) 0.68 3.63 0.02"}, "doubts": ["Some of these results are doubtful; see the notes after them."], "notes_on_the_results": {"doubts": ["In DFT 1 of its 5 starts didn't stay whole, and the lowest of those became SiCH3* + 2 Br*, so this minimum may be a high and short-lived one, whose energy is no guide to how strongly the face binds it."]}, "run_times": ["a search for a fragment's poses with the learned potential PET-MAD (71 atoms): 361 s on 16 vCPUs (Intel Xeon).", "relaxations with a learned potential, and not DFT (71 atoms): 27 s on one shared H100.", "rev-vdW-DF2 relaxation of a slab, 6 runs (64 to 71 atoms): 29 to 545 s each on 16 vCPUs (AMD EPYC, Intel Xeon).", "rev-vdW-DF2 single point on a slab, with a search for lower electronic states, 3 runs (64 to 71 atoms): 20 to 337 s each on 16 vCPUs (AMD EPYC).", "r²SCAN+rVV10 single point on a slab, with a search for lower electronic states, 2 runs (64 to 71 atoms): 166 to 169 s each on 16 vCPUs (AMD EPYC).", "optB88-vdW single point on a slab, with a search for lower electronic states, 2 runs (64 to 71 atoms): 41 to 190 s each on 16 vCPUs (AMD EPYC, Intel Xeon).", "RPBE single point on a slab, with a search for lower electronic states, 2 runs (64 to 71 atoms): 45 to 53 s each on 16 vCPUs (AMD EPYC).", "rev-vdW-DF2 force constants of an adsorbate by finite differences in the DFT code, 2 runs (71 atoms): 701 to 1,085 s each on 16 vCPUs (Intel Xeon)."]}